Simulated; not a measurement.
{"formula": "MnAu8Al2", "space_group": "P-1", "property": "Bader charges", "method": {"name": "r²SCAN, with Bader's analysis of the density", "program": "our DFT code", "known_error": "In our tests on over 100 crystals, our DFT code's and VASP's mean charges of an element differed by 0.01 e in the median, and by about 0.3 e at most, in perchlorates, where our DFT code's match a calculation with all the electrons."}, "notes": ["Sites are numbered by element in the order of the structure's list, and are given only where an element's atoms differ by 0.05 e or more.", "A Bader charge is not an oxidation state: in a salt it's usually smaller, and in an alloy it also counts how the atoms share the space.", "Our own script averages the atoms' charges, and gives any maximum of the density on a bond between two like atoms of a non-metal or metalloid to those atoms.", "Electrons between the atoms, as in an electride, count as an atom's unless the density has a maximum there.", "The values leave out spin–orbit coupling.", "The remaining notes are on the crystal's structure and ground state.", "r²SCAN can give a metal moments that are too large, or that the real one lacks, and can choose the wrong order."], "caution": "The crystal's structure or ground state is in some doubt; see the notes after the results.", "values": {"mean_charges_e": {"Mn": 1.09, "Au": -0.64, "Al": 2.02}, "charges_of_unlike_sites_e": {"Au1": -0.68, "Au2": -0.78, "Au3": -0.73, "Au4": -0.37}, "mean_basin_volumes_Å3": {"Mn": 11.8, "Au": 20.9, "Al": 6.0}}, "structure": {"cell": {"a": 4.869, "b": 6.018, "c": 7.426, "alpha": 108.91, "beta": 106.73, "gamma": 97.99}, "sites": [["Mn", "1a", 0, 0, 0], ["Au", "2i", 0.1813, 0.9608, 0.3788], ["Au", "2i", 0.2154, 0.447, 0.3392], ["Au", "2i", 0.2956, 0.6431, 0.0429], ["Au", "2i", 0.3723, 0.8608, 0.7642], ["Al", "2i", 0.2637, 0.3762, 0.679]], "relaxed_in": "r²SCAN", "starting_structure": "a calculated one from the Alexandria database"}, "ground_state": {"method": "r²SCAN", "program": "our DFT code", "energy_above_hull_meV_per_atom": 25, "magnetic_order": "ferromagnetic", "kind_of_order_is_decided_in_this_method": false}, "notes_on_the_results": {"notes": ["The remaining notes are on the crystal's structure and ground state.", "The magnetic order is undecided, since the lowest states are too close to rank with confidence."]}, "run_times": {"this_property": ["Our DFT code, r²SCAN single point with Bader charges (11 atoms, 560 k-points, spin-polarised): 2.0 min on 16 vCPUs (AMD EPYC)."]}}